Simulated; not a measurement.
{"formula": "MnFe2", "space_group": "Cmcm", "property": "electric field gradients and quadrupole couplings", "method": {"name": "r²SCAN", "program": "dft", "known_error": "In our tests on 74 crystals, none a known magnet or with a U, 83 quadrupole couplings lay typically 10% from the measured ones, but small ones can be far off, and in four salts with nearly degenerate d orbitals Fe's Mössbauer splittings were mostly 1.6 to 3 times too large."}, "notes": ["The gradients are for atoms at rest. Vzz is the tensor's principal value of largest size. A coupling is the size of eQVzz/h, for the isotope's tabulated quadrupole moment Q (Stone, IAEA, INDC(NDS)-0833, 2021). A site's number counts its element's sites in the structure's order.", "The gradients are those of the magnetic state, whose order, uneven filling of the orbitals or slight distortion can give a site a gradient or an asymmetry that the structure's symmetry forbids. Where it makes a site's atoms differ, the largest is given. An NQR line leaves out the hyperfine field of that order, which would split it.", "The remaining notes are on the crystal's structure and ground state.", "r²SCAN puts the magnetic metals Cr, Fe and Co too low in energy beside many of their compounds, so one that has been made can seem unstable, most of all where that element is among its competing phases.", "r²SCAN can give a metal moments that are too large, or that the real one lacks, and can choose the wrong order.", "r²SCAN's large moments on Mn made several metals' volumes over 5% too large in our tests."], "caution": "Some of these results are doubtful; see the notes after them.", "structure": {"cell": {"a": 2.521, "b": 14.398, "c": 4.323}, "sites": [["Mn", "4c", 0, 0.1174, 0.25], ["Fe", "4c", 0, 0.4533, 0.25], ["Fe", "4c", 0, 0.7871, 0.25]], "relaxed_in": "r²SCAN", "starting_structure": "a calculated one from the Alexandria database"}, "values": {"sites": {"Mn": {"Vzz_1e21_V_per_m2": 2.36, "asymmetry": 0.47, "Vzz_axis": "along a (towards a neighbouring Mn)", "isotope": "55Mn", "quadrupole_coupling_size_MHz": 18.8, "highest_NQR_line_MHz": 5.42}, "Fe1": {"Vzz_1e21_V_per_m2": 1.18, "asymmetry": 0.02}, "Fe2": {"Vzz_1e21_V_per_m2": -1.82, "asymmetry": 0.26}}}, "ground_state": {"method": "r²SCAN", "program": "dft", "energy_above_hull_meV_per_atom": 161, "magnetic_order": "ferromagnetic", "kind_of_order_is_decided_in_this_method": false}, "notes_on_the_results": {"notes": ["By Löwdin's projections, Mn's d orbitals hold 5.74 electrons, and dxy + dx²−y² − (dxz + dyz)/2 − dz² is +0.03, with z along the axis of Vzz. These counts move charge from anions to cations, so they compare only between sites with like neighbours, and to about 0.03 electron. A positive imbalance makes Vzz more positive, but uneven p orbitals, which aren't counted, often outweigh it.", "At Fe1 and Fe2, a coarser mesh of k-points may change the gradient by up to a quarter, or by 0.04 × 10²¹ V/m² where it is small.", "The remaining notes are on the crystal's structure and ground state.", "The magnetic order is undecided, since the lowest states are too close to rank with confidence."]}, "run_times": {"this_property": ["r²SCAN single point with electric field gradients, 2 runs (6 atoms, spin-polarised): 35 s (2,500 k-points) and 81 s (5,390 k-points) on 16 vCPUs (AMD EPYC).", "r²SCAN single point (6 atoms, 1,120 k-points, spin-polarised): 91 s on 4 vCPUs (AMD EPYC).", "Together these used 37 vCPU-minutes."]}}